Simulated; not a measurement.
{"material": "amorphous SiO₂/largely crystalline HfO₂ with an oxide layer of 50% B and 50% Bi", "family": "dipole layers between amorphous silica and largely crystalline hafnia", "design": {"dopant": "Bi", "codopant": "B", "share": 50}, "added_cations_1e14_per_cm2": {"B": 3.63, "Bi": 3.63}, "method": "Learned potentials made this structure. NEP89 quenched the two films, and PET-MAD relaxed them, and then, with every mass set to 25 u, melted the middle of the stack at 5000 K, held it at 3200 K for 4.5 ps, cooled it to 1400 K in 9 ps and then to 100 K, and relaxed it. r²SCAN at 500 eV (PAW, Γ point, dipole correction) then relaxed it for up to 12 steps, towards 0.12 eV/Å. Atoms tagged 0 stayed where the potentials put them, and those tagged 2 moved as one body. The undoped stacks' and crystalline oxides' values were calculated beforehand in the DFT code, with the same PAW files. A threshold shift is the vacuum step of a blank, which is the same stack with a layer of HfO₂, less this stack's.", "check_against_measurements": "This method missed its check: for six elements, differences between mean shifts were 0.32 V off, where 0.25 was allowed and predicting no change gives 0.44. That supports a large change's direction, and not its size. The other quantities are unchecked. No measured shift was compared for B. No measured shift was compared for Bi.", "limits": "There is no silicon channel, gate metal or fixed charge, and the layer was put at the interface by hand. The potentials have no explicit long-range electrostatics. PET-MAD's energies favour large dipoles more than r²SCAN's do, so it probably exaggerates differences between layers. The slab's free faces can set its gap. The melt's height is fixed by an assumed volume for each oxide, which the added thickness mostly repeats.", "note": "This is one small glass. Its step scatters from glass to glass by 0.6 to 1.2 V, depending on the layer, so only the mean of many is a prediction. A state's shares are as the DFT code divides it among the atoms, and another division would give other shares.", "zero_of_the_shifts": "The blank only adds HfO₂ to HfO₂, which should shift nothing, yet its vacuum step lies 0.26 ± 0.05 V from that of the stack with no layer, for an unknown cause. So the zero of these shifts is unsure by about that much, and those from the blank were mostly more negative than the measured ones.", "threshold_shift_of_all_cells_V": {"mean": -0.601, "standard_error": 0.066, "cells": 128, "mean_from_the_stack_with_no_layer": -0.336}, "r2SCAN": {"vacuum_step_hafnia_less_silica_eV": -1.323, "slab_gap_eV": 3.704, "highest_filled_state_shares": {"O": 0.95, "Si": 0.0, "Hf": 0.04, "B": 0.0, "Bi": 0.0}, "lowest_empty_state_shares": {"O": 0.42, "Si": 0.01, "Hf": 0.07, "B": 0.02, "Bi": 0.49}, "threshold_shift_V": -0.468, "largest_force_left_eV_per_angstrom": 0.118, "dopants": {"B": {"effective_coordination_number": 2.93, "oxygen_bond_angstrom": 1.375, "share_of_its_oxygens_on_Si": 0.27, "share_of_its_oxygens_on_Hf": 0.55}, "Bi": {"effective_coordination_number": 3.58, "oxygen_bond_angstrom": 2.181, "share_of_its_oxygens_on_Si": 0.36, "share_of_its_oxygens_on_Hf": 0.57}}, "Si_O_Si_bridges": 44, "oxygens_on_one_Si": 8, "O_O_bonds": 0}, "structure_from_the_learned_potentials": {"cell_angstrom": [10.5, 10.5, 29.0], "elements": "O O Si O Si O Si O O O O Si O Si O O Si O O O O O O Si O O O O Si O O O Si Si Si O O Si O O Si O Si O O Si Si O O Si O Si Si O Si Si O O O O O O O O O O O Si O O Si Si Hf O O Hf O Hf Hf O O O O O O Hf O Hf O O O O O Hf Hf O Hf Hf O O Hf Hf O O Hf Hf Hf O O Hf O Hf O O O O O O Hf Hf O O O Hf O Hf O O O O O O O O O O O O Hf O O O Hf Hf B O O Bi B O Bi O O O Bi O O O B Bi O O B O", "tags": "11100011000100101010111111001111011110100100110001010000101110011011010122222211221222221121222212211121121121211122221212121121112111112112112111111111111111111111", "positions_angstrom": [[6.874, 0.4, 11.907], [3.168, 6.08, 9.647], [0.36, 6.318, 10.746], [10.055, 2.446, 8.889], [4.059, 4.326, 5.939], [10.076, 6.903, 7.731], [3.08, 6.728, 11.12], [9.127, 1.463, 12.413], [9.13, 8.247, 5.852], [6.52, 6.773, 7.694], [8.006, 0.011, 5.784], [4.559, 8.972, 10.564], [5.602, 4.932, 5.873], [1.937, 6.441, 5.631], [0.887, 7.441, 9.688], [5.473, 0.71, 6.521], [5.537, 7.39, 12.642], [7.048, 4.171, 7.926], [7.067, 7.03, 12.169], [9.766, 10.467, 7.637], [8.883, 0.362, 10.06], [5.438, 7.989, 9.636], [4.436, 10.347, 9.779], [4.055, 1.292, 9.197], [4.885, 4.328, 9.621], [9.599, 6.783, 11.623], [3.003, 5.303, 5.093], [2.064, 6.485, 7.256], [6.071, 0.949, 13.2], [6.667, 8.879, 16.189], [1.981, 3.842, 9.129], [4.38, 6.393, 12.039], [3.913, 1.186, 6.365], [8.319, 7.739, 11.4], [6.227, 3.463, 9.212], [5.253, 8.88, 12.039], [1.664, 6.181, 11.732], [9.46, 9.825, 6.147], [7.245, 3.278, 10.452], [7.665, 1.368, 7.979], [1.809, 9.397, 5.888], [8.02, 7.825, 9.793], [6.841, 5.403, 6.87], [6.835, 9.361, 7.897], [8.756, 9.181, 12.005], [0.509, 3.501, 9.689], [6.793, 7.977, 8.753], [0.389, 10.054, 5.363], [3.007, 0.001, 5.656], [3.139, 0.608, 13.44], [3.948, 2.685, 5.647], [3.412, 4.646, 8.988], [1.074, 7.456, 8.092], [0.328, 6.162, 5.326], [9.141, 1.09, 8.653], [9.542, 6.713, 6.204], [1.457, 10.491, 16.43], [3.537, 4.511, 7.42], [5.428, 2.067, 8.876], [4.53, 0.918, 12.715], [10.342, 4.946, 10.015], [3.166, 1.264, 7.811], [1.465, 8.93, 7.451], [0.759, 2.798, 11.13], [3.097, 8.333, 10.839], [2.218, 7.992, 5.126], [6.536, 2.474, 13.463], [8.463, 0.233, 11.608], [8.254, 5.712, 6.091], [3.183, 1.99, 10.34], [6.946, 0.243, 7.027], [2.198, 2.254, 11.562], [9.868, 8.825, 23.47], [2.864, 2.327, 21.901], [8.113, 4.731, 23.896], [8.116, 0.917, 22.381], [9.862, 2.33, 21.898], [4.615, 0.917, 22.384], [4.598, 5.155, 18.548], [8.123, 1.256, 20.259], [2.864, 7.575, 21.884], [1.116, 9.969, 23.902], [7.893, 8.934, 19.314], [8.119, 9.974, 23.902], [9.866, 5.048, 22.082], [6.366, 8.826, 23.474], [6.364, 10.302, 22.092], [1.117, 6.163, 22.364], [6.236, 1.1, 18.262], [4.691, 3.662, 20.003], [4.612, 9.973, 23.907], [3.508, 4.322, 14.606], [9.871, 7.576, 21.882], [2.866, 3.581, 23.482], [6.365, 3.584, 23.478], [8.113, 2.288, 23.854], [2.89, 2.635, 19.825], [9.864, 3.582, 23.48], [9.867, 10.302, 22.086], [7.724, 5.888, 16.086], [4.535, 0.052, 18.581], [8.275, 4.72, 17.64], [4.617, 2.286, 23.858], [10.315, 3.777, 17.308], [6.425, 7.676, 19.82], [1.116, 0.916, 22.38], [9.866, 2.412, 19.821], [1.104, 6.38, 20.138], [1.116, 7.527, 23.84], [9.854, 7.595, 19.648], [1.116, 4.725, 23.898], [1.243, 5.175, 18.27], [2.921, 3.369, 12.523], [8.105, 6.533, 20.249], [6.366, 5.049, 22.076], [8.118, 7.533, 23.836], [6.361, 2.328, 21.897], [2.867, 5.046, 22.084], [2.866, 7.788, 19.8], [8.116, 6.166, 22.362], [2.86, 6.48, 18.328], [4.617, 4.73, 23.898], [1.099, 8.867, 20.077], [2.865, 8.824, 23.472], [10.076, 1.174, 18.23], [6.113, 6.872, 16.042], [1.111, 2.282, 23.855], [4.612, 6.396, 20.25], [9.852, 6.12, 18.223], [6.334, 4.135, 18.152], [6.368, 7.579, 21.884], [2.995, 9.702, 14.107], [3.049, 1.982, 14.461], [2.844, 9.193, 18.251], [1.149, 1.14, 20.283], [8.308, 3.15, 16.374], [4.619, 7.532, 23.836], [4.408, 5.609, 16.342], [6.489, 2.571, 19.671], [2.866, 10.3, 22.088], [8.347, 3.659, 19.464], [4.553, 1.179, 20.263], [4.616, 6.165, 22.363], [1.109, 10.305, 18.667], [3.246, 5.084, 15.751], [5.431, 7.338, 14.23], [10.113, 8.989, 18.076], [8.118, 3.302, 12.392], [3.176, 3.289, 13.845], [1.96, 0.882, 12.381], [2.695, 8.863, 15.989], [5.944, 6.814, 18.079], [1.983, 5.209, 16.198], [10.338, 2.277, 15.406], [8.336, 10.289, 17.75], [2.843, 1.224, 18.349], [1.019, 3.676, 19.723], [2.978, 3.91, 18.196], [9.644, 3.016, 16.297], [1.74, 2.162, 16.334], [4.804, 8.957, 19.761], [4.61, 10.001, 16.398], [5.817, 9.826, 15.675], [6.159, 0.074, 14.586]]}, "structure_after_r2SCAN": {"cell_angstrom": [10.5, 10.5, 29.0], "elements": "O O Si O Si O Si O O O O Si O Si O O Si O O O O O O Si O O O O Si O O O Si Si Si O O Si O O Si O Si O O Si Si O O Si O Si Si O Si Si O O O O O O O O O O O Si O O Si Si Hf O O Hf O Hf Hf O O O O O O Hf O Hf O O O O O Hf Hf O Hf Hf O O Hf Hf O O Hf Hf Hf O O Hf O Hf O O O O O O Hf Hf O O O Hf O Hf O O O O O O O O O O O O Hf O O O Hf Hf B O O Bi B O Bi O O O Bi O O O B Bi O O B O", "tags": "11100011000100101010111111001111011110100100110001010000101110011011010122222211221222221121222212211121121121211122221212121121112111112112112111111111111111111111", "positions_angstrom": [[6.832, 0.417, 11.88], [3.177, 6.061, 9.682], [0.36, 6.317, 10.75], [10.055, 2.446, 8.889], [4.059, 4.326, 5.939], [10.076, 6.903, 7.731], [3.084, 6.709, 11.154], [9.09, 1.449, 12.431], [9.13, 8.247, 5.852], [6.52, 6.773, 7.694], [8.006, 0.011, 5.784], [4.558, 8.966, 10.596], [5.602, 4.932, 5.873], [1.937, 6.441, 5.631], [0.891, 7.437, 9.689], [5.473, 0.71, 6.521], [5.553, 7.367, 12.69], [7.048, 4.171, 7.926], [7.059, 6.988, 12.146], [9.766, 10.467, 7.637], [8.875, 0.365, 10.06], [5.44, 8.011, 9.641], [4.392, 10.352, 9.828], [4.041, 1.296, 9.219], [4.888, 4.323, 9.612], [9.6, 6.795, 11.623], [3.003, 5.303, 5.093], [2.064, 6.485, 7.256], [6.06, 0.938, 13.21], [6.736, 8.917, 16.248], [1.972, 3.842, 9.11], [4.362, 6.384, 12.112], [3.913, 1.186, 6.365], [8.304, 7.729, 11.397], [6.227, 3.456, 9.208], [5.252, 8.853, 12.076], [1.657, 6.167, 11.744], [9.46, 9.825, 6.147], [7.248, 3.278, 10.444], [7.665, 1.368, 7.979], [1.809, 9.397, 5.888], [8.021, 7.819, 9.788], [6.841, 5.403, 6.87], [6.835, 9.361, 7.897], [8.698, 9.18, 12.01], [0.51, 3.501, 9.692], [6.793, 7.977, 8.753], [0.389, 10.054, 5.363], [3.007, 0.001, 5.656], [3.102, 0.598, 13.488], [3.948, 2.685, 5.647], [3.41, 4.639, 8.991], [1.074, 7.456, 8.092], [0.328, 6.162, 5.326], [9.141, 1.09, 8.653], [9.542, 6.713, 6.204], [1.598, 10.507, 16.616], [3.537, 4.511, 7.42], [5.424, 2.054, 8.891], [4.506, 0.871, 12.776], [10.339, 4.943, 10.028], [3.166, 1.264, 7.811], [1.465, 8.93, 7.451], [0.771, 2.81, 11.137], [3.103, 8.311, 10.868], [2.218, 7.992, 5.126], [6.5, 2.475, 13.451], [8.425, 0.234, 11.602], [8.254, 5.712, 6.091], [3.203, 2.033, 10.374], [6.946, 0.243, 7.027], [2.205, 2.274, 11.599], [10.079, 8.85, 23.625], [3.076, 2.353, 22.056], [8.324, 4.757, 24.051], [8.328, 0.943, 22.536], [10.074, 2.355, 22.053], [4.826, 0.943, 22.539], [4.799, 5.168, 18.683], [8.334, 1.285, 20.407], [3.076, 7.601, 22.04], [1.327, 9.995, 24.057], [8.054, 8.965, 19.438], [8.33, 9.999, 24.057], [10.078, 5.073, 22.237], [6.578, 8.852, 23.629], [6.576, 10.328, 22.247], [1.329, 6.188, 22.519], [6.454, 1.109, 18.408], [4.904, 3.684, 20.152], [4.824, 9.998, 24.062], [3.586, 4.28, 14.712], [10.082, 7.601, 22.037], [3.078, 3.606, 23.638], [6.577, 3.609, 23.633], [8.325, 2.313, 24.008], [3.102, 2.655, 19.979], [10.076, 3.607, 23.635], [10.079, 10.327, 22.241], [7.865, 5.945, 16.239], [4.735, 0.079, 18.718], [8.474, 4.764, 17.768], [4.829, 2.311, 24.013], [10.503, 3.801, 17.459], [6.617, 7.683, 19.961], [1.327, 0.942, 22.535], [10.075, 2.446, 19.978], [1.306, 6.402, 20.284], [1.327, 7.552, 23.995], [10.065, 7.601, 19.805], [1.328, 4.751, 24.053], [1.444, 5.192, 18.408], [2.893, 3.381, 12.606], [8.309, 6.558, 20.39], [6.577, 5.074, 22.231], [8.33, 7.559, 23.99], [6.572, 2.354, 22.052], [3.079, 5.071, 22.239], [3.083, 7.809, 19.948], [8.328, 6.192, 22.517], [3.064, 6.507, 18.472], [4.829, 4.755, 24.053], [1.324, 8.892, 20.256], [3.077, 8.85, 23.627], [10.266, 1.192, 18.39], [6.242, 6.9, 16.14], [1.323, 2.308, 24.01], [4.827, 6.412, 20.396], [10.056, 6.151, 18.363], [6.542, 4.159, 18.302], [6.579, 7.604, 22.038], [2.922, 9.721, 14.206], [3.033, 1.969, 14.509], [3.046, 9.216, 18.4], [1.353, 1.168, 20.439], [8.502, 3.213, 16.48], [4.831, 7.558, 23.99], [4.58, 5.572, 16.432], [6.702, 2.595, 19.816], [3.077, 10.326, 22.244], [8.556, 3.685, 19.594], [4.758, 1.192, 20.403], [4.828, 6.19, 22.518], [1.308, 10.317, 18.841], [3.402, 5.063, 15.867], [5.544, 7.303, 14.287], [10.309, 9.009, 18.262], [8.091, 3.3, 12.39], [3.188, 3.282, 13.921], [1.956, 0.892, 12.4], [2.847, 8.898, 16.119], [6.095, 6.859, 18.19], [2.158, 5.212, 16.356], [10.548, 2.334, 15.535], [8.537, 10.325, 17.893], [3.046, 1.248, 18.498], [1.229, 3.696, 19.866], [3.186, 3.93, 18.354], [9.841, 3.068, 16.422], [1.924, 2.156, 16.479], [5.014, 8.984, 19.896], [4.721, 10.112, 16.47], [5.903, 9.872, 15.72], [6.224, 0.063, 14.589]]}, "run_times": ["melt and quench of 2 cells with the learned potential PET-MAD, 64 runs (164 atoms): 2,165 to 8,249 s each on 4 vCPUs (AMD EPYC, Intel Xeon).", "r²SCAN relaxation, 128 runs (164 atoms): 113 to 926 s each on 16 vCPUs (AMD EPYC, Intel Xeon).", "HSE06 single point, 4 runs (164 atoms): 850 to 1,168 s each on 16 vCPUs (Intel Xeon)."]}